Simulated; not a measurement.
{"formula": "PtF5", "space_group": "C2/c", "property": "band gap and magnetic moments under pressure", "method": {"name": "r²SCAN+rVV10, from cells of slightly less and more volume with the shape and atoms relaxed, at 0 K", "program": "dft", "known_error": "In our tests of r²SCAN on nine mostly stiff crystals without moments, the gap's dE/d ln V was on average 1.0 eV from the measured one and its dE/dP 7 meV per GPa, though a soft crystal's error per GPa can be many times that, and those tests say nothing of a magnet's slopes."}, "notes": ["Its molecules, chains or layers are only weakly bound to one another, so the modulus, and any slope per GPa, is rough.", "The slopes leave out spin–orbit coupling, which can change them.", "The remaining notes are on the crystal's structure and ground state.", "Without a U, the gap in r²SCAN+rVV10 of a compound with moments on an open d shell can be several times too narrow.", "The magnetic orders were compared without spin–orbit coupling, which is strong on Pt, and can change which is lowest.", "r²SCAN+rVV10 can choose the wrong magnetic order, or give one to a crystal that really has none."], "caution": "Some of these results are doubtful; see the notes after them.", "values": {"gap_slope_with_pressure_meV_per_GPa": -26.5, "gap_slope_with_log_volume_eV": 0.64, "least_direct_gap_slope_with_log_volume_eV": 0.64, "log_moment_slope_with_log_volume": 0.24, "hydrostatic_bulk_modulus_GPa": 24.1}, "structure": {"cell": {"a": 9.4, "b": 4.832, "c": 7.105, "beta": 112.1}, "sites": [["Pt", "4a", 0, 0, 0], ["F", "4e", 0, 0.178, 0.25], ["F", "8f", 0.0933, 0.319, 0.9492], ["F", "8f", 0.1943, 0.1494, 0.6447]], "relaxed_in": "r²SCAN+rVV10", "starting_structure": "a calculated one from the Alexandria database"}, "ground_state": {"method": "r²SCAN+rVV10", "program": "dft", "energy_above_hull_meV_per_atom": 15, "band_gap_eV": 0.57, "band_gap_with_spin_orbit_eV": 0.48, "magnetic_order": "antiferromagnetic"}, "notes_on_the_results": {"notes": ["With 2% less and more volume (steps of 0.02 in ln V), and the shape and atoms relaxed, in the same magnetic order, the pressure changes by +0.53 and −0.44 GPa, which is a bulk modulus of 24.1 GPa. Each 1% of volume changes a by 0.43%, b by 0.47% and c by 0.07%, and the angles too.", "The r²SCAN+rVV10 gap changes by −13 meV when squeezed and by +13 meV when stretched, so dE/d ln V is 0.64 eV and dE/dP is −26.5 meV per GPa.", "The gap stays direct, so the least direct gap has nearly the same slope.", "The integral of the spin density's size, which is 0.17 μB per atom, changes by −0.50% when squeezed and by +0.46% when stretched, so d ln m/d ln V is 0.24.", "A slope of under 1 eV in the volume is within the method's error, so even its sign is unsure.", "The remaining notes are on the crystal's structure and ground state.", "Another structure of this formula, one from the Materials Project in space group P2_1/c, lies 11 meV per atom below the crystal."]}, "run_times": {"this_property": ["r²SCAN+rVV10 relaxation in a fixed cell, 7 runs (24 atoms, 140 k-points, spin-polarised): from 16 s (1 step) to 41 s (4 steps) on 16 vCPUs, summing to 3.2 min.", "r²SCAN+rVV10 single point with band energies, 3 runs (24 atoms, 140 k-points, spin-polarised): from 16 s (bands at 54 k-points) to 17 s (bands at 61 k-points) on 16 vCPUs (AMD EPYC), summing to 49 s.", "Together these used 64 vCPU-minutes."]}}